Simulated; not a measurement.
{"series": "Guests on O's site in LaAlO3 (R-3c)", "what_changes": "the guest", "about": "These values are gathered from the members' own records, and the series may have further members that aren't given here. A pair of members is compared in the methods that have both. The methods disagree on it if two put it in opposite orders, each by more than any stated margin, and it's otherwise too close to tell if one is within that margin. Signs are counted likewise. A percentage is null where the mean size is within the margin. Agreement between methods doesn't show that they're right.", "quantities": [{"quantity": "the acceptor level, at which it turns negative, in eV above the valence-band top", "methods_and_checks": ["Each member is one guest atom in a supercell at one k-point, corrected for the cell's size, and usually by a larger cell in r²SCAN, which in narrow gaps has four. With VASP its structures were searched for in PBEsol and relaxed in r²SCAN, with rVV10 where that is named. The hybrids HSE06 and DD-RSH-CAM, in our DFT code, start mainly from those and from each other's, and r²SCAN's levels are set against HSE06's band edges, so the three aren't independent. Spin–orbit coupling is left out. Where an element has several sites, members may be on different ones. A value that isn't settled is left out, and the members' own records have further doubts. On 104 measured levels r²SCAN was 14% of the gap off on average, which passed our mark. It missed on 3d metals on a site and in Ge. On 105 measured levels HSE06 was 13% of the gap off on average, which passed our mark. It missed on 3d metals on a site, on interstitials and in Ge. On 98 measured levels DD-RSH-CAM was 16% of the gap off on average, which passed our mark. It missed on 3d metals on a site, on interstitials, in Ge, on single acceptors, on interstitial hydrogen and on 3d metals. The tests of the method as it's run here weren't blind: the calculation, and our rules for which values count, were refined after results on those cases had been seen, though nothing was fitted to them. In earlier blind tests against measurement, all three passed our mark on hydrogen and missed it on single donors, and r²SCAN passed it on 3d metals and missed it on single acceptors. A level in the gap is never negative, so the tally of signs says nothing here."], "members": [{"member": "H", "note": "None is counted, though there may be one, in each method."}, {"member": "B", "note": "It is (+2/−1) in each method.", "r²SCAN": 3.66, "HSE06": 3.75, "DD-RSH-CAM": 4.53}, {"member": "C", "r²SCAN": 3.05, "HSE06": 3.0, "DD-RSH-CAM": 3.8}, {"member": "N", "note": "It was also given starting structures that our other runs suggested, which other members may have lacked.", "r²SCAN": 2.05, "HSE06": 1.95, "DD-RSH-CAM": 2.77}, {"member": "F", "note": "None is counted, though there may be one, in r²SCAN. It isn't settled in HSE06 and DD-RSH-CAM. It has no larger supercell."}, {"member": "Si", "note": "It is (0/−2) in HSE06 and DD-RSH-CAM.", "r²SCAN": 4.05, "HSE06": 4.13, "DD-RSH-CAM": 4.89}, {"member": "P", "note": "It is (+1/−1) in each method.", "r²SCAN": 2.75, "HSE06": 2.8, "DD-RSH-CAM": 3.55}, {"member": "S", "note": "None is counted, though there may be one, in r²SCAN and HSE06. It isn't settled in DD-RSH-CAM."}, {"member": "Cl", "note": "None is counted, though there may be one, in each method."}, {"member": "As", "note": "It is (+1/−1) in HSE06 and DD-RSH-CAM.", "r²SCAN": 2.79, "HSE06": 2.83, "DD-RSH-CAM": 3.57}, {"member": "Se", "note": "None is counted, though there may be one, in each method. It has no larger supercell."}, {"member": "Br", "note": "None is counted, though there may be one, in r²SCAN. It isn't settled in HSE06 and DD-RSH-CAM."}], "agreement": {"margin": 0.05, "all methods": {"on_each_member's_sign": {"agree": 6, "disagree": 0}, "on_each_pair's_order": {"agree": 14, "disagree": 0, "too_close_to_tell": 1}}, "HSE06 against r²SCAN": {"on_each_member's_sign": {"agree": 6, "disagree": 0}, "on_each_pair's_order": {"agree": 14, "disagree": 0, "too_close_to_tell": 1}, "mean_difference": 0.0183, "mean_absolute_difference_as_percent_of_the_mean_size": 2.2, "mean_absolute_difference_in_changes_between_members_as_percent_of_their_mean_size": 10.4}, "DD-RSH-CAM against r²SCAN": {"on_each_member's_sign": {"agree": 6, "disagree": 0}, "on_each_pair's_order": {"agree": 14, "disagree": 0, "too_close_to_tell": 1}, "mean_difference": 0.793, "mean_absolute_difference_as_percent_of_the_mean_size": 25.9, "mean_absolute_difference_in_changes_between_members_as_percent_of_their_mean_size": 8.0}}}, {"quantity": "formation energy from the elements at 0 K, with the Fermi level in mid-gap, in eV", "methods_and_checks": ["The guest comes from its element at 0 K, and any atom that it replaces returns to its own, so no compound limits their chemical potentials. The Fermi level is in the middle of HSE06's gap, and each method has its own lowest charge there. The elements have r²SCAN's structures and magnetic orders in each method, but for weak moments and moves worth under 0.05 eV, and any change that r²SCAN found in a larger supercell is added in each. Unless it's noted otherwise, the r²SCAN and rev-vdW-DF2 values are VASP's, shifted by our DFT code's difference from it on single points in r²SCAN. The HSE06 value comes from the same code and supercells as its levels, with no dispersion forces. The rev-vdW-DF2 value comes from single points in VASP on r²SCAN's structures and spins, at each charge within 0.5 eV of the lowest in r²SCAN. HSE06's and rev-vdW-DF2's formation energies haven't been checked against measurements."], "members": [{"member": "H", "r²SCAN": 3.98, "HSE06": 3.83, "rev-vdW-DF2": 4.02}, {"member": "B", "note": "The shift of VASP's values is 0.36 eV downwards.", "r²SCAN": 7.11, "HSE06": 6.98, "rev-vdW-DF2": 7.49}, {"member": "C", "r²SCAN": 9.26, "HSE06": 9.19, "rev-vdW-DF2": 9.24}, {"member": "N", "note": "It was also given starting structures that our other runs suggested, which other members may have lacked.", "r²SCAN": 4.98, "HSE06": 4.87, "rev-vdW-DF2": 4.77}, {"member": "F", "note": "It has no larger supercell.", "r²SCAN": -0.86, "HSE06": -0.79, "rev-vdW-DF2": -0.58}, {"member": "Si", "note": "The shift of VASP's values is 0.25 eV downwards.", "r²SCAN": 9.7, "HSE06": 9.32, "rev-vdW-DF2": 9.81}, {"member": "P", "r²SCAN": 9.51, "HSE06": 9.12, "rev-vdW-DF2": 9.36}, {"member": "S", "r²SCAN": 5.59, "HSE06": 5.26, "rev-vdW-DF2": 5.54}, {"member": "Cl", "r²SCAN": 4.35, "HSE06": 4.26, "rev-vdW-DF2": 4.35}, {"member": "As", "r²SCAN": 10.66, "HSE06": 10.34, "rev-vdW-DF2": 10.5}, {"member": "Se", "note": "It has no larger supercell.", "r²SCAN": 7.74, "HSE06": 7.35, "rev-vdW-DF2": 7.75}, {"member": "Br", "r²SCAN": 6.85, "rev-vdW-DF2": 6.89}], "agreement": {"margin": 0.1, "all methods": {"on_each_member's_sign": {"agree": 12, "disagree": 0}, "on_each_pair's_order": {"agree": 65, "disagree": 0, "too_close_to_tell": 1}}, "rev-vdW-DF2 against r²SCAN": {"on_each_member's_sign": {"agree": 12, "disagree": 0}, "on_each_pair's_order": {"agree": 66, "disagree": 0}, "mean_difference": 0.0225, "mean_absolute_difference_as_percent_of_the_mean_size": 1.8, "mean_absolute_difference_in_changes_between_members_as_percent_of_their_mean_size": 5.3}, "HSE06 against r²SCAN": {"on_each_member's_sign": {"agree": 11, "disagree": 0}, "on_each_pair's_order": {"agree": 54, "disagree": 0, "too_close_to_tell": 1}, "mean_difference": -0.208, "mean_absolute_difference_as_percent_of_the_mean_size": 3.3, "mean_absolute_difference_in_changes_between_members_as_percent_of_their_mean_size": 4.8}}}, {"quantity": "its charge with the Fermi level in mid-gap", "methods_and_checks": ["Each member is one guest atom in a supercell at one k-point, corrected for the cell's size, and usually by a larger cell in r²SCAN, which in narrow gaps has four. With VASP its structures were searched for in PBEsol and relaxed in r²SCAN, with rVV10 where that is named. The hybrids HSE06 and DD-RSH-CAM, in our DFT code, start mainly from those and from each other's, and r²SCAN's levels are set against HSE06's band edges, so the three aren't independent. Spin–orbit coupling is left out. Where an element has several sites, members may be on different ones. A value that isn't settled is left out, and the members' own records have further doubts. On 104 measured levels r²SCAN was 14% of the gap off on average, which passed our mark. It missed on 3d metals on a site and in Ge. On 105 measured levels HSE06 was 13% of the gap off on average, which passed our mark. It missed on 3d metals on a site, on interstitials and in Ge. On 98 measured levels DD-RSH-CAM was 16% of the gap off on average, which passed our mark. It missed on 3d metals on a site, on interstitials, in Ge, on single acceptors, on interstitial hydrogen and on 3d metals. The tests of the method as it's run here weren't blind: the calculation, and our rules for which values count, were refined after results on those cases had been seen, though nothing was fitted to them. In earlier blind tests against measurement, all three passed our mark on hydrogen and missed it on single donors, and r²SCAN passed it on 3d metals and missed it on single acceptors. In the tallies, a charge of 0 or two equal charges count as too close to tell."], "members": [{"member": "H", "r²SCAN": 1.0, "HSE06": 1.0, "DD-RSH-CAM": 1.0}, {"member": "B", "r²SCAN": 5.0, "HSE06": 5.0, "DD-RSH-CAM": 5.0}, {"member": "C", "r²SCAN": 0.0, "HSE06": 0.0, "DD-RSH-CAM": 3.0}, {"member": "N", "note": "It was also given starting structures that our other runs suggested, which other members may have lacked.", "r²SCAN": -1.0, "HSE06": -1.0, "DD-RSH-CAM": -1.0}, {"member": "F", "note": "It has no larger supercell.", "r²SCAN": 1.0, "HSE06": 1.0, "DD-RSH-CAM": 1.0}, {"member": "Si", "r²SCAN": 4.0, "HSE06": 4.0, "DD-RSH-CAM": 6.0}, {"member": "P", "r²SCAN": 1.0, "HSE06": 1.0, "DD-RSH-CAM": 1.0}, {"member": "S", "r²SCAN": 0.0, "HSE06": 0.0}, {"member": "Cl", "r²SCAN": 1.0, "HSE06": 1.0, "DD-RSH-CAM": 1.0}, {"member": "As", "r²SCAN": 1.0, "HSE06": 1.0, "DD-RSH-CAM": 1.0}, {"member": "Se", "note": "It has no larger supercell.", "r²SCAN": 0.0, "HSE06": 0.0, "DD-RSH-CAM": 0.0}, {"member": "Br", "r²SCAN": 1.0}], "agreement": {"all methods": {"on_each_member's_sign": {"agree": 8, "disagree": 0, "too_close_to_tell": 3}, "on_each_pair's_order": {"agree": 36, "disagree": 6, "too_close_to_tell": 13}}, "HSE06 against r²SCAN": {"on_each_member's_sign": {"agree": 8, "disagree": 0, "too_close_to_tell": 3}, "on_each_pair's_order": {"agree": 42, "disagree": 0, "too_close_to_tell": 13}, "mean_difference": 0.0, "mean_absolute_difference_as_percent_of_the_mean_size": 0.0, "mean_absolute_difference_in_changes_between_members_as_percent_of_their_mean_size": 0.0}, "DD-RSH-CAM against r²SCAN": {"on_each_member's_sign": {"agree": 8, "disagree": 0, "too_close_to_tell": 2}, "on_each_pair's_order": {"agree": 28, "disagree": 6, "too_close_to_tell": 11}, "mean_difference": 0.5, "mean_absolute_difference_as_percent_of_the_mean_size": 33.3, "mean_absolute_difference_in_changes_between_members_as_percent_of_their_mean_size": 47.1}}}, {"quantity": "the distance from the guest to its nearest atom at that charge, in Å", "methods_and_checks": ["It is VASP's, in the first supercell, after a search in PBEsol, and wasn't checked against measurement. Each functional relaxes from the last one's structure, and stops once it's predicted to gain under 8 meV more (16 in r²SCAN, after its first step), so distances may be a few hundredths of an Å off its own minimum, or still the last one's."], "members": [{"member": "H", "r²SCAN": 1.99}, {"member": "B"}, {"member": "C", "r²SCAN": 1.99}, {"member": "N", "note": "It was also given starting structures that our other runs suggested, which other members may have lacked.", "r²SCAN": 1.89}, {"member": "F", "note": "It has no larger supercell.", "r²SCAN": 2.01}, {"member": "Si"}, {"member": "P", "r²SCAN": 1.77}, {"member": "S", "r²SCAN": 2.17}, {"member": "Cl", "r²SCAN": 2.21}, {"member": "As", "r²SCAN": 1.99}, {"member": "Se", "note": "It has no larger supercell.", "r²SCAN": 2.23}, {"member": "Br", "r²SCAN": 2.27}]}, {"quantity": "the donor level, at which it stops being positive, in eV below the conduction-band bottom", "methods_and_checks": ["Each member is one guest atom in a supercell at one k-point, corrected for the cell's size, and usually by a larger cell in r²SCAN, which in narrow gaps has four. With VASP its structures were searched for in PBEsol and relaxed in r²SCAN, with rVV10 where that is named. The hybrids HSE06 and DD-RSH-CAM, in our DFT code, start mainly from those and from each other's, and r²SCAN's levels are set against HSE06's band edges, so the three aren't independent. Spin–orbit coupling is left out. Where an element has several sites, members may be on different ones. A value that isn't settled is left out, and the members' own records have further doubts. On 104 measured levels r²SCAN was 14% of the gap off on average, which passed our mark. It missed on 3d metals on a site and in Ge. On 105 measured levels HSE06 was 13% of the gap off on average, which passed our mark. It missed on 3d metals on a site, on interstitials and in Ge. On 98 measured levels DD-RSH-CAM was 16% of the gap off on average, which passed our mark. It missed on 3d metals on a site, on interstitials, in Ge, on single acceptors, on interstitial hydrogen and on 3d metals. The tests of the method as it's run here weren't blind: the calculation, and our rules for which values count, were refined after results on those cases had been seen, though nothing was fitted to them. In earlier blind tests against measurement, all three passed our mark on hydrogen and missed it on single donors, and r²SCAN passed it on 3d metals and missed it on single acceptors. A level in the gap is never negative, so the tally of signs says nothing here."], "members": [{"member": "B", "note": "It is (+2/−1) in each method.", "r²SCAN": 1.66, "HSE06": 1.73, "DD-RSH-CAM": 1.89}, {"member": "C", "note": "It is (+3/0) in each method.", "r²SCAN": 3.03, "HSE06": 3.03, "DD-RSH-CAM": 3.19}, {"member": "N", "note": "It is (+3/0) in HSE06 and DD-RSH-CAM. It was also given starting structures that our other runs suggested, which other members may have lacked.", "r²SCAN": 3.91, "HSE06": 4.1, "DD-RSH-CAM": 4.28}, {"member": "Si", "note": "It is (+2/0) in each method.", "r²SCAN": 1.71, "HSE06": 1.84, "DD-RSH-CAM": 2.01}, {"member": "P", "note": "It is (+1/−1) in each method.", "r²SCAN": 2.57, "HSE06": 2.68, "DD-RSH-CAM": 2.87}, {"member": "S", "note": "It is (+2/0) in r²SCAN and HSE06. It isn't settled in DD-RSH-CAM.", "r²SCAN": 4.06, "HSE06": 4.16}, {"member": "Cl", "note": "A hydrogen-like model gives it in each method.", "r²SCAN": 0.01, "HSE06": 0.01, "DD-RSH-CAM": 0.01}, {"member": "As", "note": "It is (+1/−1) in HSE06 and DD-RSH-CAM.", "r²SCAN": 2.53, "HSE06": 2.64, "DD-RSH-CAM": 2.84}, {"member": "Se", "note": "It is (+2/0) in HSE06 and DD-RSH-CAM. It has no larger supercell.", "r²SCAN": 3.73, "HSE06": 3.91, "DD-RSH-CAM": 4.13}, {"member": "Br", "note": "A hydrogen-like model gives it in r²SCAN. It isn't settled in HSE06 and DD-RSH-CAM.", "r²SCAN": 0.01}], "agreement": {"margin": 0.05, "all methods": {"on_each_member's_sign": {"agree": 8, "disagree": 0, "too_close_to_tell": 1}, "on_each_pair's_order": {"agree": 34, "disagree": 0, "too_close_to_tell": 2}}, "HSE06 against r²SCAN": {"on_each_member's_sign": {"agree": 8, "disagree": 0, "too_close_to_tell": 1}, "on_each_pair's_order": {"agree": 34, "disagree": 0, "too_close_to_tell": 2}, "mean_difference": 0.0989, "mean_absolute_difference_as_percent_of_the_mean_size": 3.8, "mean_absolute_difference_in_changes_between_members_as_percent_of_their_mean_size": 5.2}, "DD-RSH-CAM against r²SCAN": {"on_each_member's_sign": {"agree": 7, "disagree": 0, "too_close_to_tell": 1}, "on_each_pair's_order": {"agree": 26, "disagree": 0, "too_close_to_tell": 2}, "mean_difference": 0.259, "mean_absolute_difference_as_percent_of_the_mean_size": 10.8, "mean_absolute_difference_in_changes_between_members_as_percent_of_their_mean_size": 9.8}}}]}